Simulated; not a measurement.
{"formula": "Bi2O3", "space_group": "Pccn", "property": "point defect", "of": {"defect": "interstitial O"}, "method": {"name": "HSE06 supercell at one k-point, with the atoms held where r²SCAN left them after a search in PBEsol, and corrected for its size", "program": "VASP 6.6.1, with our DFT code for the band gap and the permittivities, and pydefect 0.10.1 for the correction", "known_error": "This sort of defect wasn't checked systematically, but donors' levels deeper than 0.1 eV were 0.3 eV from measured ones on average, and anion vacancies' 0.5 eV; it binds localised holes less deeply than our study in r²SCAN, by up to 2 eV in the widest gaps."}, "notes": ["Charges from +2 to −2 were calculated, in a supercell of 80 atoms whose images lie 11.2 Å apart. There, at one mean-value k-point, away from Γ, VASP relaxed 20 defect structures with PBEsol, and then, with r²SCAN, the best at each charge that the defect held. A relaxation stops, often at its first step in the second functional, once it is predicted to gain under 4 meV more in the first or 8 meV in the second, and that gain is counted. One that runs out of steps may have up to 50 meV left. The size correction (after Kumagai and Oba) uses a static permittivity of 15 to 63 by axis.", "Each charge's spin was chosen in PBEsol, at a k-point that splits degenerate levels, so a higher one may be the true one. Only its likeliest places were calculated, so a lower one may have been missed. Only the nearest neighbours are listed, so longer bonds may be left out."], "caution": "Some of these results are doubtful; see the notes after them.", "structure": {"cell": {"a": 5.118, "b": 12.689, "c": 5.602}, "sites": [["Bi", "8e", 0.0418, 0.1261, 0.1823], ["O", "4c", 0.25, 0.25, 0.4902], ["O", "8e", 0.1256, 0.0575, 0.8343]], "relaxed_in": "r²SCAN", "starting_structure": "a measured one from the Crystallography Open Database"}, "values": {"host_band_gap_eV": 3.27, "stable_charges": [2, 1, 0, -1, -2], "transition_levels": [{"charges": "+2/+1", "above_valence_band_eV": 0.56, "below_conduction_band_eV": 2.72}, {"charges": "+1/0", "above_valence_band_eV": 0.86, "below_conduction_band_eV": 2.42}, {"charges": "0/-1", "above_valence_band_eV": 1.23, "below_conduction_band_eV": 2.04}, {"charges": "-1/-2", "above_valence_band_eV": 1.32, "below_conduction_band_eV": 1.95}]}, "ground_state": {"method": "r²SCAN", "program": "our DFT code", "energy_above_hull_meV_per_atom": 0, "magnetic_order": "none"}, "notes_on_the_results": {"notes": ["VASP then ran HSE06 on six of the defect's structures and on the perfect cell, with the atoms held. Those are the states that were stable in r²SCAN or might become so, and the hybrid hasn't tested any other charge. The valence-band top is the perfect cell's highest level, moved by r²SCAN's step from its k-point to the true top, and the gap of 3.3 eV is HSE06's by our DFT code. These values leave out spin–orbit coupling, which narrows the ground state's gap by 0.09 eV.", "As the Fermi level rises through the gap, the defect's charge goes from +2 to +1, then 0, then −1, then −2. (+2/+1) lies 0.56 eV above the valence-band top and 2.72 eV below the conduction-band bottom. (+1/0) lies 0.86 eV above the valence-band top and 2.42 eV below the conduction-band bottom. (0/−1) lies 1.23 eV above the valence-band top and 2.04 eV below the conduction-band bottom. (−1/−2) lies 1.32 eV above the valence-band top and 1.95 eV below the conduction-band bottom.", "Counting from the valence-band top, the study from r²SCAN's energies, in the same gap, has (+2/0) at 0.60 eV; (0/−1) unsettled at 1.29 eV; (−1/−2) at 1.31 eV. That study's energy at a charge of −1 isn't plain r²SCAN's, whose self-interaction tends to spread a carrier. The trapped hole's energy is taken from its orbital, as calculated in the same structure without that carrier.", "At a charge of −2, it has 4 Bi at 2.35 to 2.53 Å and 2 O at 2.83 Å. At a charge of −1, with one unpaired electron and 46% of the atoms' spin on one O, it has 3 Bi at 2.20 to 2.64 Å. At a charge of 0, it has 2 Bi at 2.18 Å. At a charge of +1, with one unpaired electron and 56% of the atoms' spin on two O, it has 1 O at 1.44 Å. At a charge of +2, it has 1 O at 1.42 Å.", "At a charge of +1, HSE06 leaves a force of 2.1 eV/Å, net of any in the perfect cell, on an atom, so that state might gain up to some tenths of an eV by relaxing. With self-interaction taken out, the study in r²SCAN traps a hole 1.31 eV from the valence-band top, at a charge of −1. Methods can differ by half an eV or more on such a carrier, even on one structure.", "The charge −1 is stable by only 0.05 eV, which is within this method's error, so it may not be stable at all. In such a compound of Bi, HSE06's gap may be too wide as well as too narrow, and the levels' depths err with it.", "Another form of this crystal is 3 meV per atom lower, so this one may be unstable to a distortion that this supercell can't hold.", "The remaining notes are on the crystal's structure and ground state.", "Without spin–orbit coupling, a wide gap in r²SCAN of an oxide of Bi is typically within about 10% of the measured edge of absorption."]}, "run_times": {"this_property": ["Our DFT code, r²SCAN single point (20 atoms, 24 k-points): 14 s on 4 vCPUs (AMD EPYC).", "Our DFT code, HSE06 single point (20 atoms, 24 k-points): 51 s on 16 vCPUs (AMD EPYC).", "Our DFT code, r²SCAN single point with band energies (20 atoms, 64 k-points, bands at 4 k-points): 18 s on 4 vCPUs (AMD EPYC).", "Our DFT code, r²SCAN DFPT Γ-point phonons, permittivity and Born charges with their ground state (20 atoms, 48 k-points, further k-points of its own for the field's response): 1.7 min on 16 vCPUs (AMD EPYC).", "Our DFT code, r²SCAN DFPT Γ-point phonons with their ground state (20 atoms, 168 k-points): 2.4 min on 16 vCPUs (AMD EPYC).", "pydefect, finite-size charge corrections, 33 runs: 2 to 6 s each on 4 vCPUs, summing to 91 s.", "Its runs, timed or not, include those on the perfect crystal, and the semilocal search for the defect's structures."]}}